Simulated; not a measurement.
{"formula": "EuZn2Ge2", "space_group": "P4/nmm", "property": "plasma frequency and Fermi velocity", "method": {"name": "r²SCAN", "program": "The DFT code and BoltzTraP2 26.3.1", "known_error": "In our tests on 28 metals, its plasma frequencies missed the measured ones by 13% in the median and were mostly too high, most of all in the magnets Fe and FeSn, at 1.7 and 2.6 times the measured."}, "notes": ["BoltzTraP2 interpolated the bands from 2420 irreducible k-points. The sums over the Fermi surface are at 300 K, without spin–orbit coupling. The plasma frequency is Drude's, unscreened. All electrons are taken to have one mean free path λ, which isn't calculated. Correlations that make electrons heavier are left out.", "These are the figures of the magnetic order that is given, and can change much with that order.", "The remaining notes are on the crystal's structure and ground state.", "r²SCAN puts Eu's filled 4f levels too high, which narrows the gap of a compound of divalent Eu or closes it, and its volume can be 5% too small.", "r²SCAN can choose the wrong magnetic order in a metal."], "caution": "The crystal's structure or ground state is in some doubt; see the notes after the results.", "values": {"plasma_frequency_eV": 4.01, "rms_fermi_velocity_1e5_m_per_s": 6.5, "resistivity_times_mean_free_path_1e-16_ohm_m2": 22.4, "lowest_plasma_frequency_eV": 0.87, "highest_plasma_frequency_eV": 4.87, "resistivity_times_mean_free_path_along_best_axis_1e-16_ohm_m2": 15.3, "resistivity_times_mean_free_path_along_worst_axis_1e-16_ohm_m2": 303}, "structure": {"origin_choice": 2, "cell": {"a": 4.313, "c": 10.484}, "sites": [["Eu", "2c", 0.25, 0.25, 0.2502], ["Zn", "2a", 0.75, 0.25, 0], ["Zn", "2c", 0.25, 0.25, 0.6328], ["Ge", "2b", 0.75, 0.25, 0.5], ["Ge", "2c", 0.25, 0.25, 0.8649]], "relaxed_in": "r²SCAN", "starting_structure": "a calculated one from the Materials Project"}, "ground_state": {"method": "r²SCAN", "program": "dft", "energy_above_hull_meV_per_atom": 0, "magnetic_order": "antiferromagnetic", "kind_of_order_is_decided_in_this_method": false}, "notes_on_the_results": {"notes": ["The plasma frequency is 4.87 eV in the ab plane and 0.87 along c, with a root mean square of 4.01. On their own k-mesh, these sums have 0.28 states per eV and atom at the Fermi level.", "The resistivity times λ is 15.3 × 10⁻¹⁶ Ω m² in the ab plane and 303 along c, with a harmonic mean of 22.4.", "The remaining notes are on the crystal's structure and ground state.", "The magnetic order is undecided, since the lowest states are too close to rank with confidence."]}, "run_times": {"this_property": ["r²SCAN single point with band energies, 16 runs (20 atoms, 256 k-points, spin-polarised): from 47 s (bands at 40 k-points) to 5.1 min (bands at 320 k-points) on 16 vCPUs, summing to 37 min.", "BoltzTraP2, band interpolation and Boltzmann transport, 6 runs (20 atoms, 40 bands): from 27 s (40 irreducible k-points) to 1.8 min (2,420 irreducible k-points) on 4 vCPUs (AMD EPYC), summing to 4.6 min.", "Together these used 10 vCPU-hours."]}}